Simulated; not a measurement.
{"formula": "SiH2Cl6", "space_group": "C2/c", "property": "spin–orbit splittings at the band edges", "method": {"name": "r²SCAN with spin–orbit coupling", "program": "dft", "known_error": "In our tests on 11 semiconductors with no atom heavier than tellurium, r²SCAN's split-off energies were typically 5% under the measured ones (in Carrier and Wei, arXiv:cond-mat/0403409), while its gaps are usually too narrow, and its spin splittings have had only one test against measurement (Sakano et al., arXiv:1205.3005)."}, "notes": ["The bands, and so the gap, were made self-consistent with spin–orbit coupling, with no atom moved.", "The crystal has an inversion, which with time reversal keeps every level twofold, so no band's spins are split.", "Coordinates of k are in the reciprocal axes of the conventional cell.", "The remaining notes are on the crystal's structure and ground state.", "In a crystal of molecules, the gap in r²SCAN+rVV10 was typically 35 to 45% narrower than by G₀W₀ in our tests."], "structure": {"cell": {"a": 11.944, "b": 15.023, "c": 5.279, "beta": 116.77}, "sites": [["Si", "4e", 0, 0.1761, 0.25], ["H", "8f", 0.143, 0.4799, 0.289], ["Cl", "8f", 0.1088, 0.0978, 0.1394], ["Cl", "8f", 0.1106, 0.2533, 0.5825], ["Cl", "8f", 0.1416, 0.4239, 0.0979]], "relaxed_in": "r²SCAN+rVV10", "starting_structure": "a calculated one from the Alexandria database"}, "values": {"r²SCAN_gap_without_the_coupling_eV": 6.18, "r²SCAN_gap_with_the_coupling_eV": 6.17, "valence_top_at": "near k = (0.33, 0.06, −0.47)", "conduction_bottom_at": "Γ", "valence_spin_splitting_meV": 0, "valence_spin_splitting_coefficient_α_eV_Å": 0, "conduction_spin_splitting_meV": 0, "conduction_spin_splitting_coefficient_α_eV_Å": 0}, "ground_state": {"method": "r²SCAN+rVV10", "program": "dft", "energy_above_hull_meV_per_atom": 8, "magnetic_order": "none"}, "notes_on_the_results": {"notes": ["Without the coupling, neither edge is a threefold level that lies clear of the other bands, so no split-off energy is given."]}, "run_times": {"this_property": ["r²SCAN single point (18 atoms, 36 k-points): 20 s on 4 vCPUs (Intel Xeon).", "r²SCAN single point (18 atoms, 96 k-points): 11 s on 16 vCPUs (Intel Xeon).", "r²SCAN single point with band energies, 2 runs (18 atoms, 36 k-points): 13 s (bands at 27 k-points) and 16 s (bands at 81 k-points) on 16 vCPUs (Intel Xeon).", "r²SCAN single point with band energies (18 atoms, 36 k-points, bands at 11 k-points): 24 s on 4 vCPUs (Intel Xeon).", "r²SCAN+SOC single point with band energies (18 atoms, 36 k-points, with a search for the band edges over many further k-points): 24 s on 16 vCPUs (Intel Xeon).", "Together these used 20 vCPU-minutes."]}}